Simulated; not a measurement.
{"material": "BeCu on β-Ga₂O₃(100)", "family": "contacts to zinc oxide and gallium oxide", "design": {"semiconductor": "beta-Ga2O3", "face": "(100)", "contact": "BeCu"}, "name": "BeCu on β-Ga₂O₃(100)", "semiconductor": "beta-Ga2O3", "semiconductor_face": "(100)", "contact": "BeCu", "contact_structure": "relaxed from COD 9008807", "contact_space_group": "Pm-3m", "spin": "none, so any magnetic order is left out", "terminating_element": null, "segregated_element": null, "method": "Periodic cells of alternating semiconductor and contact, each with two interfaces and its own orientation of the contact, which takes the strain. The learned potential PET-MAD chose each cell's endings and arrangement. The DFT code then relaxed all but the semiconductor's middle in r²SCAN (PAW, 480 eV). A barrier joins r²SCAN's Fermi level to the bulk's HSE06 band edges through the electrostatic potential in that middle. It and the interface energy are means of the cell's two interfaces. The interface energy is against the bulk semiconductor and the strained contact, whose strain energy is the learned potential's, at the chemical potentials given, which are in the middle of any range that is left free, and against the pure element for any added atoms. That with no reservoir has each cell at the potentials that favour it least, of those that the two crystals allow. A relaxation has settled once its forces are under 0.12 eV/Å and the next step promises under 0.03 eV, or once they are under 0.35 eV/Å and two steps have gained under 0.03 eV.", "check_against_measurements": {"summary": "This method failed its comparison with measurements on such contacts. Against published electron barriers of 28 contacts on ZnO and β-Ga₂O₃, it was 0.57 eV off (root mean square), and 0.28 eV too low on average. The difference between two contacts was 0.75 eV off, which is worse than the 0.25 eV of predicting none, as it makes barriers vary with the metal far more than measured ones do. Compounds and interface energies are unchecked. That comparison came before the search was made to favour stoichiometric faces, and a rerun of most of its cases was still worse than predicting none. The calculated gaps of ZnO and β-Ga₂O₃ are only 2.50 and 4.19 eV, against a measured 3.35 (as quoted in Allen's thesis, University of Canterbury, 2008) and 4.88 (as quoted by Mock et al., Physical Review B 96, 245205, 2017), so hole barriers are probably too low. So these values are this method's, and aren't known to be a real contact's.", "properties": {}}, "notes": ["every interface is clean and at 0 K; the search lets the outer 3 to 4 Å of each crystal mix, which for a reactive metal can take up most or all of the contact, as that may be only 11 Å thick", "the search is short and can miss the lowest arrangement, and the barriers have no image lowering or band bending", "the k-mesh is shifted to leave out the zone's centre, so states at a band's very edge aren't sampled; a negative barrier means that the Fermi level lies in the band, and its size is rough", "in choosing the cells, any more or less O than a stoichiometric face has was priced at whichever end of the semiconductor's range of chemical potentials favours it least"], "caution": "Some of these results are doubtful; see the notes after them.", "electron_barrier_eV": 0.02, "hole_barrier_eV": 4.16, "hse06_band_gap_eV": 4.19, "interface_energy_J_per_m2": -2.28, "interface_energy_with_no_reservoir_J_per_m2": -0.77, "values_are": "means over the cells", "cells_without_a_result": 0, "barrier_standard_error_eV": 0.27, "barrier_standard_error_is": "from the 0.27 eV by which such a contact's cells usually scatter", "chemical_potentials_against_the_elements_eV": {"Ga": -2.61, "O": -1.74, "Be": -0.11, "Cu": -0.11}, "cells": [{"contact_face": "(100)", "contact_strains_percent": [1.7, -2.8], "area_angstrom2": 35.3, "formula": "Be30Cu25Ga35O56", "electron_barrier_eV": 0.02, "hole_barrier_eV": 4.16, "interface_energy_J_per_m2": -2.28, "rough_electron_barriers_at_the_semiconductors_upper_and_lower_faces_from_the_field_in_its_middle_eV": [0.14, -0.1], "k_mesh": [6, 4, 1], "largest_force_eV_per_angstrom": 0.083, "relaxation_settled": true, "thickest_mixed_layer_angstrom": 2.5, "contact_atoms": 55, "contact_atoms_over_3.6_angstrom_from_the_semiconductors": 32, "structure_from_the_learned_potential": {"lattice_angstrom": [[0.0, 5.808, 0.0], [-6.077, 0.0, 0.0], [-2.729, -0.491, 43.356]], "species": ["Be", "Be", "Be", "Be", "Be", "Cu", "Cu", "Cu", "Cu", "Cu", "Ga", "Ga", "Be", "O", "O", "O", "O", "Be", "Be", "Be", "O", "O", "O", "O", "Ga", "Ga", "Ga", "Ga", "O", "O", "O", "O", "Ga", "Ga", "Ga", "Ga", "O", "O", "O", "O", "O", "O", "O", "O", "Ga", "Ga", "Ga", "Ga", "O", "O", "O", "O", "Ga", "Ga", "Ga", "Ga", "O", "O", "O", "O", "O", "O", "O", "O", "Ga", "Ga", "Ga", "Ga", "O", "O", "O", "O", "Ga", "Ga", "Ga", "Ga", "O", "O", "O", "O", "O", "O", "O", "O", "Ga", "Ga", "Ga", "Ga", "O", "O", "O", "O", "Ga", "Ga", "Ga", "Ga", "O", "O", "O", "O", "Be", "Be", "O", "O", "O", "O", "Be", "Be", "Ga", "Be", "Be", "Cu", "Cu", "Cu", "Cu", "Cu", "Be", "Be", "Be", "Be", "Be", "Cu", "Cu", "Cu", "Cu", "Cu", "Be", "Be", "Be", "Be", "Be", "Cu", "Cu", "Cu", "Cu", "Cu", "Be", "Be", "Be", "Be", "Be", "Cu", "Cu", "Cu", "Cu", "Cu"], "cartesian_positions_angstrom": [[-0.591, 5.165, -17.854], [-5.435, 2.796, -17.803], [-3.028, 4.036, -17.805], [-1.77, 1.694, -17.799], [-4.249, 0.526, -17.759], [-2.376, 5.727, -16.489], [-1.17, 3.455, -16.485], [-3.51, 2.4, -16.411], [-4.912, 4.563, -16.407], [-0.068, 0.973, -16.372], [-3.921, 0.663, -14.882], [-5.66, 2.733, -14.808], [-0.07, 5.559, -14.264], [-4.751, 5.415, -13.568], [-1.218, 5.678, -13.235], [-0.446, 2.775, -12.953], [-2.994, 3.475, -12.717], [-1.554, 4.15, -12.669], [-1.136, 1.316, -12.633], [-4.164, 4.434, -12.588], [-1.544, 1.481, -11.094], [-4.652, 4.354, -11.066], [-4.574, 1.665, -11.014], [-1.415, 4.188, -10.968], [-3.031, 2.823, -10.895], [-6.014, 2.926, -10.839], [-4.587, 0.102, -10.017], [-1.518, 5.756, -9.975], [-3.058, 0.037, -9.03], [-0.007, 0.078, -8.99], [-3.023, 2.9, -8.988], [-6.066, 2.894, -8.938], [-4.536, 2.92, -7.878], [-1.516, 2.915, -7.876], [-3.042, 5.747, -7.034], [0.002, 5.742, -7.028], [-1.523, 4.54, -7.056], [-4.552, 4.534, -7.037], [-4.546, 1.339, -6.922], [-1.525, 1.339, -6.919], [-3.037, 0.149, -5.078], [0.001, 0.15, -5.082], [-3.038, 2.77, -4.931], [0.0, 2.77, -4.931], [-1.519, 1.561, -4.864], [-4.557, 1.561, -4.864], [-3.038, 4.38, -4.054], [0.0, 4.38, -4.054], [-1.519, 4.423, -3.02], [-4.557, 4.423, -3.02], [-1.519, 1.426, -2.931], [-4.557, 1.426, -2.931], [0.0, 1.469, -1.897], [-3.038, 1.469, -1.897], [-1.519, 4.288, -1.087], [-4.557, 4.288, -1.087], [0.0, 3.079, -1.02], [-3.038, 3.079, -1.02], [0.0, 5.69, -0.913], [-3.038, 5.69, -0.913], [-1.519, 4.504, 0.913], [-4.557, 4.504, 0.913], [-1.519, 1.308, 1.02], [-4.557, 1.308, 1.02], [0.0, 0.099, 1.087], [-3.038, 0.099, 1.087], [-1.519, 2.918, 1.897], [-4.557, 2.918, 1.897], [0.0, 2.961, 2.931], [-3.038, 2.961, 2.931], [0.0, 5.772, 3.02], [-3.038, 5.772, 3.02], [-4.557, 0.006, 4.054], [-1.519, 0.006, 4.054], [0.0, 2.826, 4.864], [-3.038, 2.826, 4.864], [-4.557, 1.616, 4.931], [-1.519, 1.616, 4.931], [-4.555, 4.234, 5.075], [-1.521, 4.232, 5.066], [-0.009, 3.048, 6.906], [-3.029, 3.046, 6.912], [-0.007, 5.646, 7.006], [-3.034, 5.649, 7.019], [-4.558, 4.449, 7.037], [-1.522, 4.442, 7.032], [-0.019, 1.456, 7.838], [-3.013, 1.458, 7.856], [-4.562, 1.468, 8.872], [-1.508, 1.464, 8.955], [-4.562, 4.33, 9.015], [-1.522, 4.362, 9.027], [-0.004, 4.344, 10.021], [-3.043, 4.372, 10.028], [-4.554, 1.624, 10.735], [-1.518, 1.578, 10.891], [-3.095, 0.192, 10.978], [-3.044, 2.778, 10.984], [-6.071, 2.755, 11.003], [-6.012, 0.123, 11.051], [-3.141, 0.268, 12.591], [-5.672, 5.793, 12.584], [-1.699, 1.068, 12.963], [-4.546, 0.973, 13.007], [-2.872, 4.744, 13.374], [-0.124, 4.667, 13.473], [-1.491, 5.374, 13.729], [-4.568, 1.366, 14.5], [-1.984, 2.212, 14.595], [-5.829, 3.726, 14.641], [-3.366, 4.54, 14.769], [-3.984, 2.888, 16.01], [-0.195, 1.813, 16.089], [-2.748, 0.549, 16.164], [-5.088, 5.313, 16.174], [-1.471, 4.131, 16.196], [-0.871, 0.068, 17.475], [-3.326, 4.62, 17.482], [-5.716, 3.548, 17.492], [-2.108, 2.334, 17.523], [-4.528, 1.212, 17.529], [-1.484, 4.101, 18.836], [-0.273, 1.793, 18.817], [-5.136, 5.266, 18.851], [-3.918, 2.936, 18.826], [-2.712, 0.585, 18.826], [-0.881, 0.042, 20.175], [-5.735, 3.516, 20.181], [-4.526, 1.198, 20.182], [-3.315, 4.668, 20.19], [-2.1, 2.346, 20.166], [-1.488, 4.094, 21.52], [-0.274, 1.777, 21.521], [-5.14, 5.259, 21.527], [-3.917, 2.932, 21.532], [-2.7, 0.611, 21.519], [-0.887, 0.031, 22.869], [-5.747, 3.513, 22.877], [-4.524, 1.188, 22.865], [-3.311, 4.681, 22.868], [-2.086, 2.349, 22.87], [-1.494, 4.09, 24.224], [-0.267, 1.763, 24.235], [-5.149, 5.271, 24.209], [-3.916, 2.93, 24.196], [-2.696, 0.61, 24.22]]}, "structure_relaxed_in_r2scan": {"lattice_angstrom": [[0.0, 5.808, 0.0], [-6.077, 0.0, 0.0], [-2.798, -0.459, 43.307]], "species": ["Be", "Be", "Be", "Be", "Be", "Cu", "Cu", "Cu", "Cu", "Cu", "Ga", "Ga", "Be", "O", "O", "O", "O", "Be", "Be", "Be", "O", "O", "O", "O", "Ga", "Ga", "Ga", "Ga", "O", "O", "O", "O", "Ga", "Ga", "Ga", "Ga", "O", "O", "O", "O", "O", "O", "O", "O", "Ga", "Ga", "Ga", "Ga", "O", "O", "O", "O", "Ga", "Ga", "Ga", "Ga", "O", "O", "O", "O", "O", "O", "O", "O", "Ga", "Ga", "Ga", "Ga", "O", "O", "O", "O", "Ga", "Ga", "Ga", "Ga", "O", "O", "O", "O", "O", "O", "O", "O", "Ga", "Ga", "Ga", "Ga", "O", "O", "O", "O", "Ga", "Ga", "Ga", "Ga", "O", "O", "O", "O", "Be", "Be", "O", "O", "O", "O", "Be", "Be", "Ga", "Be", "Be", "Cu", "Cu", "Cu", "Cu", "Cu", "Be", "Be", "Be", "Be", "Be", "Cu", "Cu", "Cu", "Cu", "Cu", "Be", "Be", "Be", "Be", "Be", "Cu", "Cu", "Cu", "Cu", "Cu", "Be", "Be", "Be", "Be", "Be", "Cu", "Cu", "Cu", "Cu", "Cu"], "cartesian_positions_angstrom": [[-0.542, 5.166, -17.946], [-5.339, 2.697, -17.808], [-2.929, 3.959, -17.91], [-1.691, 1.665, -17.894], [-4.264, 0.559, -17.774], [-2.39, 5.669, -16.583], [-1.06, 3.473, -16.55], [-3.306, 2.394, -16.44], [-4.792, 4.526, -16.54], [-0.143, 0.84, -16.364], [-3.986, 0.604, -15.016], [-5.401, 2.656, -15.059], [-0.08, 5.664, -14.206], [-4.756, 5.381, -13.601], [-1.208, 5.71, -13.148], [-0.472, 2.824, -12.754], [-2.995, 3.497, -12.674], [-1.542, 4.157, -12.636], [-1.158, 1.362, -12.574], [-4.19, 4.424, -12.611], [-1.619, 1.47, -11.021], [-4.659, 4.386, -11.041], [-4.58, 1.699, -10.92], [-1.476, 4.206, -10.856], [-3.037, 2.848, -10.883], [-6.03, 2.967, -10.877], [-4.613, 0.117, -10.004], [-1.563, 5.778, -9.935], [-3.101, 0.042, -8.956], [-0.03, 0.083, -8.943], [-3.042, 2.911, -8.928], [-6.078, 2.911, -8.917], [-4.559, 2.925, -7.876], [-1.522, 2.926, -7.878], [-3.06, 5.738, -7.027], [-0.011, 5.739, -7.025], [-1.536, 4.534, -6.981], [-4.574, 4.521, -6.958], [-4.563, 1.344, -6.87], [-1.533, 1.347, -6.874], [-3.043, 0.159, -5.037], [-0.007, 0.159, -5.038], [-3.038, 2.77, -4.931], [0.0, 2.77, -4.931], [-1.519, 1.561, -4.864], [-4.557, 1.561, -4.864], [-3.038, 4.38, -4.054], [0.0, 4.38, -4.054], [-1.519, 4.423, -3.02], [-4.557, 4.423, -3.02], [-1.519, 1.426, -2.931], [-4.557, 1.426, -2.931], [0.0, 1.469, -1.897], [-3.038, 1.469, -1.897], [-1.519, 4.288, -1.087], [-4.557, 4.288, -1.087], [0.0, 3.079, -1.02], [-3.038, 3.079, -1.02], [0.0, 5.69, -0.913], [-3.038, 5.69, -0.913], [-1.519, 4.504, 0.913], [-4.557, 4.504, 0.913], [-1.519, 1.308, 1.02], [-4.557, 1.308, 1.02], [0.0, 0.099, 1.087], [-3.038, 0.099, 1.087], [-1.519, 2.918, 1.897], [-4.557, 2.918, 1.897], [0.0, 2.961, 2.931], [-3.038, 2.961, 2.931], [0.0, 5.772, 3.02], [-3.038, 5.772, 3.02], [-4.557, 0.006, 4.054], [-1.519, 0.006, 4.054], [0.0, 2.826, 4.864], [-3.038, 2.826, 4.864], [-4.557, 1.616, 4.931], [-1.519, 1.616, 4.931], [-4.555, 4.227, 5.044], [-1.521, 4.226, 5.038], [-0.006, 3.045, 6.879], [-3.029, 3.042, 6.886], [-0.002, 5.662, 6.972], [-3.033, 5.665, 6.985], [-4.555, 4.456, 7.05], [-1.519, 4.451, 7.049], [-0.012, 1.457, 7.876], [-3.016, 1.459, 7.898], [-4.561, 1.479, 8.893], [-1.504, 1.467, 8.954], [-4.561, 4.344, 8.985], [-1.518, 4.362, 8.997], [-0.001, 4.34, 10.021], [-3.042, 4.367, 10.028], [-4.549, 1.602, 10.82], [-1.514, 1.574, 10.959], [-3.083, 0.179, 10.935], [-3.041, 2.776, 10.943], [-6.068, 2.752, 10.964], [-6.011, 0.107, 11.026], [-3.113, 0.253, 12.572], [-5.692, 5.804, 12.589], [-1.685, 1.075, 12.89], [-4.528, 0.997, 12.904], [-2.858, 4.746, 13.323], [-0.117, 4.694, 13.476], [-1.495, 5.371, 13.774], [-4.534, 1.414, 14.456], [-2.009, 2.243, 14.624], [-5.83, 3.694, 14.63], [-3.362, 4.51, 14.73], [-4.009, 2.897, 15.967], [-0.193, 1.779, 16.046], [-2.738, 0.514, 16.133], [-5.067, 5.327, 16.154], [-1.466, 4.128, 16.185], [-0.876, 0.07, 17.476], [-3.334, 4.601, 17.483], [-5.69, 3.544, 17.471], [-2.134, 2.31, 17.5], [-4.51, 1.235, 17.513], [-1.485, 4.084, 18.788], [-0.266, 1.798, 18.768], [-5.14, 5.275, 18.786], [-3.92, 2.94, 18.814], [-2.713, 0.566, 18.774], [-0.888, 0.041, 20.104], [-5.716, 3.518, 20.11], [-4.526, 1.202, 20.111], [-3.325, 4.667, 20.129], [-2.112, 2.33, 20.087], [-1.485, 4.084, 21.468], [-0.28, 1.781, 21.47], [-5.156, 5.27, 21.456], [-3.91, 2.93, 21.478], [-2.706, 0.6, 21.454], [-0.914, 0.024, 22.8], [-5.719, 3.506, 22.823], [-4.522, 1.195, 22.797], [-3.341, 4.684, 22.806], [-2.084, 2.348, 22.808], [-1.494, 4.087, 24.16], [-0.278, 1.748, 24.13], [-5.178, 5.279, 24.127], [-3.882, 2.926, 24.117], [-2.711, 0.615, 24.089]]}}], "notes_on_the_results": {"notes": ["in cell 1 one or more of the contact's atoms have at least four O neighbours, as in their oxide, which the mixed layer's thickness can miss; the barrier is that of this reacted interface", "in cell 1 the two interfaces together hold much more O than the semiconductor's formula gives, as the search could add and remove atoms; a real contact with less O to draw on could have another barrier", "at electron barriers under 0.31 eV the Fermi level is inside r²SCAN's own conduction band, whose electrons may hold the barrier up", "in its cell the two crystals have mixed, so the interface isn't abrupt: the barrier there is that of the mixed layer found, and not of the contact's own crystal and face, and the interface energy includes the heat of that reaction, as far as this thin cell and short search let it go", "the search could add or remove atoms at the chemical potentials given, as if from a reservoir, and the interface energy includes what that gained; had the two crystals been their only source, with pure elements left over, the same cells would give −0.77 J/m², or less if those elements reacted in turn", "the valence edge is the highest level on the k-mesh, without spin–orbit coupling, so the gap and the hole barrier may be a little over this method's converged values"]}, "run_times": ["structure search with the learned potential PET-MAD, 2 runs (146 to 193 atoms): 647 to 1,296 s each on 16 vCPUs (AMD EPYC).", "r²SCAN relaxation (146 atoms): 142 s on 16 vCPUs (Intel Xeon).", "r²SCAN single point (146 atoms): 1,015 s on 16 vCPUs (Intel Xeon)."]}